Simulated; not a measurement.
{"formula": "Na2CrF4", "space_group": "P2_1/c", "property": "band gap", "method": {"name": "HSE06, without phonons or spin–orbit coupling", "program": "dft", "known_error": "In our tests on 44 magnetic insulators of 3d metals, HSE06 missed the measured gap, mostly an edge of absorption, by 0.7 eV on average, and was usually too wide."}, "notes": ["The least direct gap is taken within one spin.", "Excitations within a partly filled d shell can absorb light far below this gap.", "Coordinates of k are in the reciprocal axes of the conventional cell.", "The remaining notes are on the crystal's structure and ground state.", "r²SCAN+U can choose the wrong magnetic order, or give one to a crystal that really has none."], "caution": "The crystal's structure or ground state is in some doubt; see the notes after the results.", "structure": {"cell": {"a": 3.357, "b": 9.36, "c": 5.641, "beta": 92.77}, "sites": [["Na", "4e", 0.4874, 0.1822, 0.5783], ["Cr", "2a", 0, 0, 0], ["F", "4e", 0.0072, 0.6958, 0.6321], ["F", "4e", 0.4307, 0.0486, 0.2416]], "relaxed_in": "r²SCAN+U (U = 1 eV on Cr)", "starting_structure": "a measured one from the Crystallography Open Database"}, "values": {"band_gap_eV": 3.66, "gap_type": "between opposite spins", "valence_top_at": "zone-boundary point k = (0.5, 0, 0)", "conduction_bottom_at": "Γ", "least_direct_gap_eV": 3.87, "least_direct_gap_at": "Γ", "sizes_of_the_largest_moments_within_atomic_spheres_μB": {"Cr": 3.11}}, "ground_state": {"method": "r²SCAN+U", "program": "dft", "energy_above_hull_meV_per_atom": 68, "band_gap_eV": 2.42, "magnetic_order": "ferromagnetic", "kind_of_order_is_decided_in_this_method": false}, "notes_on_the_results": {"notes": ["The valence top is in the majority spin, and the conduction bottom in the other.", "The remaining notes are on the crystal's structure and ground state.", "The lowest calculated mixture of competing phases rests on the fitted energy of Cr, with which that metal's compounds are usually off by 0.1 eV for each of its atoms, and seldom by over 0.3. Alloys and other metal-rich compounds of Cr are left out in r²SCAN+U, and one of them might lower the mixture.", "The magnetic order is undecided, since the lowest states are too close to rank with confidence."]}, "run_times": {"this_property": ["HSE06 single point with band energies (14 atoms, 48 k-points, bands at 4 k-points, spin-polarised): 34 s on 16 vCPUs (AMD EPYC)."]}}